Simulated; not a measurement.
{"formula": "La6SnAs4", "space_group": "Cmcm", "property": "relaxed structure and formation energy", "method": {"name": "r²SCAN+rVV10", "program": "dft"}, "notes": ["A learned potential took the relaxation's first steps, and DFT finished it. No distortion of lower symmetry was looked for, except any that an order of spins or orbitals brings, so the crystal may be unstable against one.", "The values with spin–orbit coupling rest on a further run, with no atom moved and the spins started along c. All the others leave it out.", "The hull is built from a list of measured and predicted phases of these elements, in the same method. Most of those were relaxed by a learned potential and then loosely by DFT, which in a few left the potential's cell as it was.", "The states at the Fermi level are averaged over about 0.1 eV.", "A label such as La1 counts that element's sites, in the structure's order.", "Our list of phases has no other structure of this formula, so none was compared.", "r²SCAN+rVV10 can give a metal moments that are too large, or that the real one lacks, and can choose the wrong order."], "caution": "Some of these results are doubtful; see the notes after them.", "values": {"formation_energy_eV_per_atom": -1.533, "energy_above_hull_meV_per_atom": 8, "cohesive_energy_eV_per_atom": 5.27, "band_gap_eV": 0.0, "states_at_fermi_level_per_eV_per_atom": 0.33, "unenhanced_sommerfeld_coefficient_mJ_per_K2_per_mol_of_atoms": 0.77, "density_g_per_cm3": 5.98, "volume_Å3_per_atom": 31.58, "magnetic_order": "ferromagnetic", "kind_of_order_is_decided_in_this_method": false, "net_moment_μB_per_formula_unit": 0.88, "formation_energy_with_spin_orbit_eV_per_atom": -1.536, "band_gap_with_spin_orbit_eV": 0.0, "states_at_fermi_level_with_spin_orbit_per_eV_per_atom": 0.33, "dimensions_of_bonding": 3, "is_polar": false, "nearest_neighbours_Å": {"La–As": 2.98, "La–Sn": 3.24}, "neighbours": {"La1": "6 As (2 at 3.06 and 4 at 3.10 Å) [LaAs₆ octahedron]", "La2": "2 As at 2.99 Å and 2 Sn at 3.24 Å", "La3": "5 As (1 at 3.04, 2 at 3.07 and 2 at 3.08 Å) and 1 Sn at 4.02 Å [LaAs₅ square pyramid]", "La4": "3 As (1 at 2.98 and 2 at 3.04 Å), 2 Sn at 3.38 Å and 1 La at 3.87 Å", "Sn": "8 La (2 at 3.24, 4 at 3.38 and 2 at 4.02 Å) [1 more La at 4.76 Å]", "As1 and As2": "6 La at 2.98 to 3.10 Å"}, "lowest_mixture_of_other_formulas": [{"formula": "LaAs", "space_group": "Fm-3m", "share_of_atoms": 0.727, "formation_energy_eV_per_atom": -1.834, "structure_is_from": "the Materials Project"}, {"formula": "La5Sn3", "space_group": "I4/mcm", "share_of_atoms": 0.182, "formation_energy_eV_per_atom": -0.846, "structure_is_from": "the Materials Project"}, {"formula": "La3Sn", "space_group": "Pm-3m", "share_of_atoms": 0.091, "formation_energy_eV_per_atom": -0.581, "structure_is_from": "the Materials Project"}], "energy_above_that_mixture_meV_per_atom": 8}, "structure": {"cell": {"a": 4.403, "b": 14.253, "c": 22.142}, "sites": [["La", "4a", 0, 0, 0], ["La", "4c", 0, 0.1705, 0.25], ["La", "8f", 0, 0.2737, 0.5829], ["La", "8f", 0, 0.4553, 0.1626], ["Sn", "4c", 0, 0.8369, 0.25], ["As", "8f", 0, 0.0903, 0.1251], ["As", "8f", 0, 0.3621, 0.0421]], "relaxed_in": "r²SCAN+rVV10", "before_relaxation": {"source": "a calculated one from the Alexandria database", "space_group": "Cmcm", "cell": {"a": 4.397, "b": 14.334, "c": 22.201}, "sites": [["La", "4a", 0, 0, 0], ["La", "4c", 0, 0.1712, 0.25], ["La", "8f", 0, 0.2734, 0.5828], ["La", "8f", 0, 0.4556, 0.1613], ["Sn", "4c", 0, 0.838, 0.25], ["As", "8f", 0, 0.0906, 0.1256], ["As", "8f", 0, 0.3622, 0.0417]]}}, "notes_on_the_results": {"notes": ["Through its 2 to 6 As, each La shares edges with 0 to 12 La, and corners with 6 to 10 La (La–As–La 89 to 179°). That count leaves out Sn.", "The formation energy is relative to double hcp La, grey Sn and grey As.", "The relaxed crystal is itself among the listed phases, one from Alexandria.", "The magnetic order is undecided, since a rougher run with opposed spins, which are slight within the atomic spheres, ended near or below parallel spins and wasn't followed up."], "on_the_method": {"known_error": "On compounds with a large volume per atom in our tests, it missed measured formation enthalpies by 0.06 eV per atom and volumes by 1.7% on average. Its competing phases and elements may have used any of our builds. Put on one zero, their energies agreed within 0.13 meV per atom in nine of ten, but about one magnetic run in fifty ended in another state."}}, "run_times": {"relaxation_and_ground_state": ["The learned potential PET-MAD, first guess at the structure, which DFT may not use (22 atoms): 13 s on 4 vCPUs (AMD EPYC).", "r²SCAN+rVV10 single point (22 atoms, 15 k-points, spin-polarised): 73 s on 4 vCPUs (Intel Xeon).", "r²SCAN+rVV10 single point, 8 runs: from 7 s (22 atoms, 48 k-points, light settings) to 1.7 min (22 atoms, 160 k-points, spin-polarised) on 16 vCPUs, summing to 5.2 min.", "r²SCAN+rVV10 relaxation, 2 runs (22 atoms, 54 k-points): 23 s (5 steps) and 1.8 min (spin-polarised, 4 steps) on 16 vCPUs.", "r²SCAN+rVV10 single point with band energies (22 atoms, 160 k-points, bands at 86 k-points, spin-polarised): 96 s on 16 vCPUs (AMD EPYC).", "r²SCAN+rVV10 single point with density of states (22 atoms, 40 k-points, 320-point k-mesh for the density of states, spin-polarised): 53 s on 16 vCPUs (AMD EPYC).", "r²SCAN+rVV10+SOC single point with density of states (22 atoms, 40 k-points, 320-point k-mesh for the density of states): 3.7 min on 16 vCPUs (AMD EPYC).", "Together these used 3.7 vCPU-hours."]}}